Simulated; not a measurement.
{"formula": "MgIrNbO6", "space_group": "P4_2nm", "property": "Mössbauer parameters", "of": {"nucleus": "193Ir"}, "method": {"name": "r²SCAN", "program": "dft", "known_error": "These runs use the DFT code's usual PAW data, as the ground state did."}, "notes": ["The hyperfine field rests on the calculated magnetic order, leaves out its orbital and dipolar parts, which can be as large, and isn't given as a value. It has hardly been tested at this nucleus, and may be several times off.", "Spin–orbit coupling is left out, which can move the gradients at and beside Ir. In our tests it moved some heavy elements' by next to nothing, and Bi's in Bi₂Se₃ by over half.", "The gradients are those of the magnetic state, whose order, uneven filling of the orbitals or slight distortion can give a site a gradient or an asymmetry that the structure's symmetry forbids.", "The gradient at Ir depends on how its open d shell is filled, which spin–orbit coupling, left out here, can change. In our tests on four salts of Fe with nearly degenerate d orbitals, the splittings were mostly 1.6 to 3 times too large.", "The remaining notes are on the crystal's structure and ground state.", "The magnetic orders were compared without spin–orbit coupling, which is strong on Ir, and can change which is lowest.", "r²SCAN can choose the wrong magnetic order, or give one to a crystal that really has none."], "caution": "The crystal's structure or ground state is in some doubt; see the notes after the results.", "values": {"sites": {"Ir": {"isomer_shift_mm_per_s": -0.18, "quadrupole_splitting_mm_per_s": 3.88, "Vzz_1e21_V_per_m2": 25.0, "asymmetry": 0.22, "Vzz_axis": "at right angles to c (towards a neighbouring O)", "contact_hyperfine_field_T": null}}}, "structure": {"cell": {"a": 4.646, "c": 9.26}, "sites": [["Mg", "2a", 0, 0, 0], ["Ir", "2a", 0, 0, 0.3314], ["Nb", "2a", 0, 0, 0.6641], ["O", "4c", 0.1899, 0.1899, 0.4991], ["O", "4c", 0.1993, 0.1993, 0.1736], ["O", "4c", 0.2085, 0.2085, 0.8244]], "relaxed_in": "r²SCAN", "starting_structure": "a calculated one from the Alexandria database"}, "ground_state": {"method": "r²SCAN", "program": "dft", "energy_above_hull_meV_per_atom": 86, "magnetic_order": "antiferromagnetic"}, "notes_on_the_results": {"notes": ["The parameters are for atoms at rest. Velocities are for the γ ray of 73 keV. The splitting has the sign of eQVzz, for the ground level's tabulated quadrupole moment Q of +751 mb (Stone, IAEA, INDC(NDS)-0833, 2021).", "At Ir the calculation gives a contact hyperfine field of size 60.6 T.", "By Löwdin's projections in the DFT code, Ir's d orbitals hold 6.72 electrons, and dxy + dx²−y² − (dxz + dyz)/2 − dz² is +0.50, with z along the axis of Vzz. These counts move charge from anions to cations, so they compare only between sites with like neighbours, and to about 0.03 electron. A positive imbalance makes Vzz more positive, but uneven p orbitals, which aren't counted, often outweigh it.", "The isomer shift is against Ir metal, from the density at the nucleus by a straight line that is fitted to the measured shifts of 7 sites. So few sites make the known error itself unsure, and five of them are complex ions, which we calculated in salts of our own choice.", "The remaining notes are on the crystal's structure and ground state.", "Without a U, the gap in r²SCAN of a compound with moments on an open d shell can be several times too narrow.", "By the formula's charges, its Ir has four 5d electrons, and in an octahedron spin–orbit coupling usually leaves such an ion with no moment (J = 0). So the real crystal may well have no moments on Ir, and no order of them. In our tests K₂OsBr₆ and Ba₂YIrO₆ kept their moments even with the coupling, though both are really non-magnetic (Warzanowski et al., doi:10.1103/PhysRevB.108.125120, 2023; and Hammerath et al., arXiv:1707.06027, 2017).", "We don't give the band gap with spin–orbit coupling, which is in doubt."]}, "run_times": {"this_property": ["r²SCAN single point with electric field gradients (36 atoms, 100 k-points, spin-polarised): 4.8 min on 4 vCPUs (Intel Xeon).", "r²SCAN single point (36 atoms, 100 k-points, spin-polarised): 40 s on 16 vCPUs (AMD EPYC).", "Together these used 30 vCPU-minutes."]}}